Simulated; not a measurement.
{"step": "Mo(HF)NF2* → MoNF2* + HF*", "face": "β-Mo₂N(001)", "about": "Part of a network of reactions for the thermal atomic layer deposition of Mo2N on itself. The slab was cut from the crystal at rev-vdW-DF2's lattice (a = 4.244, c = 7.987 Å), and is 10.3 Å thick, with its lowest 67% of atoms held and Mo and N outermost. In rev-vdW-DF2 it had the lowest surface energy of 12 endings with the film's own formula, of 8 low-index faces that aren't polar, each in its smallest cell. In rev-vdW-DF2's tests of this slab with Cl, CO and an adatom, a finer k-mesh than the energies' moved an energy of adsorption by up to 0.03 eV (1.3%), a wider cell (where the site was the same) by 0.01 eV (0.4%), and more held layers by 0.01 eV (0.6%), where the percentages are of those energies' mean size. In rev-vdW-DF2 3.5% of the bulk crystal's phonon modes are imaginary, down to 125i cm⁻¹, so it may distort, though this slab didn't. By that functional's static energies this ending would take up more N wherever the film is stable, so a lone fragment here binds to a face that would probably be partly covered. Vibrations are taken on a rigid slab, so by the reduced mass the stretch of a bond to one of its N, other than H's, can be a quarter or more too low. The film is taken to be this form of the crystal, though it may grow in another, or be amorphous.", "method": "Plane-wave PAW DFT in our DFT code. rev-vdW-DF2 made the structures and vibrations, from starts that learned potentials proposed, and r²SCAN+rVV10, optB88-vdW and RPBE are single points on those structures. optB88-vdW is close kin to rev-vdW-DF2, so their agreement shows little, and RPBE has no dispersion, so it binds large fragments too weakly. A star marks what is adsorbed. Each fragment is alone in its cell on a clean face, where a film that grows is crowded and rough. Energies are electronic, with no zero-point energy unless they say so. The slab is Mo72N36, with its lowest 72 atoms held, in a cell of 1.08 nm² by 27.5 Å, with a dipole correction. Its k-mesh is 2×2 shifted for structures and 3×3 shifted for energies, which are extrapolated from a Gaussian smearing of 0.2 eV. Each energy had a search for lower electronic states. rev-vdW-DF2's also tested for a magnet, and the other methods have spin only where it found one. Wavenumbers are with the slab held still, so by the reduced mass the stretch of a bond to one of its atoms is too low, by up to about half where that atom is much the lighter. Reactants and products are each at their lowest found, and apart, from runs that aren't among those timed here. Atoms count as bonded within 1.22 times the sum of their covalent radii plus 0.1 Å, and hollows of different stacking aren't told apart.", "search": "The learned potential PET-MAD began 18 scans and 40 guesses with the bonds half made, and refined the lowest, which it also tried at 24 other places. Another learned potential climbed from 32 copies of the lowest tops. DFT tried 4 of the lowest paths, and a lower one may exist. Moves between sites and conformers are taken to be faster than the step. One calculator jumped between all these structures, which is the likely cause of any warning on its trajectory's energy.", "known_errors": ["Against 15 barriers of small molecules on Ru, Rh, Ir and NiAl, derived from measurements (three are those of functionals that match molecular beams, one of them RPBE), the mean absolute error was 0.41 eV (46% of the mean size) in rev-vdW-DF2, 0.50 (55%) in r²SCAN+rVV10, 0.35 (39%) in optB88-vdW and 0.16 (18%) in RPBE. On average rev-vdW-DF2 put the 7 from the gas 0.56 eV (77%) too low, the 5 splittings on the surface 0.29 eV (31%) too low and the 3 recombinations 0.28 eV (22%) too high. In rev-vdW-DF2, 29 differences between them of over 0.2 eV (0.87 on average) were 58% off, and 86% had the right sign. So rev-vdW-DF2 missed our pass mark (0.2 eV and 25%, with differences under 50% off and 85% right in sign). RPBE met it. Trends between faces are barely tested. No measured case had a halogen, a precursor or a large ligand, or was on Mo or a silicide.", "In all 26 whole reactions that were checked against tabulated enthalpies (of metal halides, carbonyls and RuO₄), all four methods put the way from the gaseous precursor to the film too far uphill, by a mean 1.6 to 1.9 eV a molecule (47% to 57% of the mean size). Their spread doesn't show this error, and how it's shared among the steps is unknown.", "A random 162 steps were searched again on PET-MAD alone, about three times as hard and from another seed. In rev-vdW-DF2 its top was over 0.1 eV lower (about 14% of a typical barrier) in 24, and that much higher in 11. Only 10 of the lower ones were converged saddles that lead to the products, and those were at most 0.5 eV lower.", "As a test of the program alone, VASP made r²SCAN+rVV10 single points on the same structures for 1099 steps of smaller fragments without spin. Its barriers differed from our DFT code's by a mean 0.004 eV (0.6% of their mean size), and by at most 0.03."], "outcome": "The top is a saddle that was converged on DFT's forces, with a negative curvature along its mode. DFT relaxations from its two sides gave the structures before and after it. Those could stop at 0.05 eV/Å, so either may be a shelf and no true minimum.", "top_above_the_reactants_eV": {"rev-vdW-DF2": 0.3, "r²SCAN+rVV10": 0.36, "optB88-vdW": 0.28, "RPBE": 0.15, "range": "0.21 eV, 77% of their mean size (0.08 eV without RPBE)"}, "reaction_energy_eV": {"rev-vdW-DF2": 0.12, "r²SCAN+rVV10": 0.16, "optB88-vdW": 0.13, "RPBE": 0.14, "range": "0.04 eV, 29% of their mean size (0.04 eV without RPBE)", "signs": "agree"}, "rates": {"about": "By transition-state theory, at kT/h over the highest in free energy of the top and the two sides, with no tunnelling, diffusion or count of equivalent paths. Where two fragments meet, a constant is per site, and is to be multiplied by both coverages. The adsorbate's atoms vibrate harmonically on a rigid slab, with imaginary modes and those under 50 cm⁻¹ raised to that, which understates the entropy of what is loosely bound.", "°C": [200, 300, 400], "forward": {"rev-vdW-DF2_zero_point_change_to_the_top_eV": 0.05, "rev-vdW-DF2_prefactor_over_the_top_at_300_°C_per_s": "1.0e+13", "log10_rate_constant_per_s": {"rev-vdW-DF2": [9.2, 9.9, 10.4], "r²SCAN+rVV10": [8.6, 9.4, 10.0], "optB88-vdW": [9.5, 10.1, 10.6], "RPBE": [10.8, 11.2, 11.5], "range": [2.2, 1.8, 1.5], "range_without_RPBE": [0.9, 0.7, 0.6]}}, "backward": {"rev-vdW-DF2_zero_point_change_to_the_top_eV": 0.05, "rev-vdW-DF2_prefactor_over_the_top_at_300_°C_per_s": "4.6e+12", "log10_rate_constant_per_s": {"rev-vdW-DF2": [10.2, 10.7, 11.0], "r²SCAN+rVV10": [10.1, 10.5, 10.8], "optB88-vdW": [10.6, 10.9, 11.2], "RPBE": [12.0, 12.1, 12.2], "range": [1.9, 1.6, 1.4], "range_without_RPBE": [0.5, 0.4, 0.4]}}}, "in_rev-vdW-DF2": {"apart": {"Mo(HF)NF2*": "Mo to 4 Mo; F to 1 Mo (×2); N to 1 Mo", "MoNF2*": "Mo to 4 Mo; F to 1 Mo (×2); N to 1 Mo", "HF*": "F to 1 Mo"}, "along_the_path": {"before": {"eV_against_the_top_on_the_structures_mesh": -0.17, "parting_Mo1–F2_Å": 2.4, "bonded": "Mo to 4 Mo; F to 1 Mo (×2); N to 1 Mo"}, "top": {"eV_against_the_top_on_the_structures_mesh": 0.0, "parting_Mo1–F2_Å": 3.55, "bonded": "Mo to 4 Mo; F to 1 Mo (×2); N to 1 Mo"}, "after": {"eV_against_the_top_on_the_structures_mesh": -0.37, "parting_Mo1–F2_Å": 4.49, "bonded": "Mo to 4 Mo; F to 1 Mo (×3); N to 1 Mo"}}, "at_the_top": {"bonds_to_the_slab_Å": {"Mo1–Mo(s)": [2.74, 2.8, 2.82, 3.08], "F4–Mo(s)": [2.13], "F5–Mo(s)": [2.18], "N6–Mo(s)": [2.04]}, "own_bonds_Å": {"F2–H3": 0.95, "Mo1–F4": 2.02, "Mo1–F5": 2.07, "Mo1–N6": 1.73}, "bader_charge_e": -1.1, "bader_charges_e": {"Mo1": 1.26, "F2": -0.75, "H3": 0.71, "F4": -0.69, "F5": -0.72, "N6": -0.92}, "work_function_eV": {"clean": 4.15, "with_it": 4.61}, "d_band_centre_of_the_bonded_atoms_when_clean_eV": -0.3, "largest_move_of_a_slab_atom_Å": 0.13, "wavenumbers_cm-1": "36i 50 100 110 117 175 191 243 276 310 328 431 460 485 557 650 868 3569", "structure_Å": "Mo1 0.00 0.00 1.73; F2 -0.66 -3.25 3.00; H3 0.12 -2.86 2.64; F4 -1.63 1.19 1.93; F5 1.17 -1.69 1.97; N6 1.24 1.20 1.77; Mo(s) 1.34 1.31 -0.26; Mo(s) -1.63 -1.64 -0.31; Mo(s) 1.25 -1.63 -0.21; Mo(s) -1.61 1.23 -0.20"}}, "notes_on_the_results": {"doubts": ["The minimum just after the top lies 0.21 eV below the products apart, so the way back from there is that much higher."]}, "run_times": ["a search for a fragment's poses with the learned potential PET-MAD (114 atoms): 1,732 s on 16 vCPUs (Intel Xeon).", "a search for a step's saddles with the learned potential PET-MAD (114 atoms): 976 s on 16 vCPUs (AMD EPYC).", "rev-vdW-DF2 search for a saddle and its ends in our DFT code, with the learned potential PET-MAD choosing the steps, 2 runs (114 atoms): 605 to 1,204 s each on 16 vCPUs (AMD EPYC).", "rev-vdW-DF2 relaxation of a slab in our DFT code (108 atoms): 56 s on 16 vCPUs (AMD EPYC).", "rev-vdW-DF2 single point on a slab in our DFT code, with a search for lower electronic states, 3 runs (108 to 114 atoms): 31 to 1,487 s each on 16 vCPUs (AMD EPYC, Intel Xeon).", "r²SCAN+rVV10 single point on a slab in our DFT code, with a search for lower electronic states, 2 runs (108 to 114 atoms): 227 to 331 s each on 16 vCPUs (AMD EPYC).", "optB88-vdW single point on a slab in our DFT code, with a search for lower electronic states, 2 runs (108 to 114 atoms): 95 to 346 s each on 16 vCPUs (Intel Xeon).", "RPBE single point on a slab in our DFT code, with a search for lower electronic states, 2 runs (108 to 114 atoms): 122 to 236 s each on 16 vCPUs (Intel Xeon).", "searches for saddles and their ends with a learned potential, and not DFT (114 atoms): 38 s on one shared H100.", "rev-vdW-DF2 force constants of an adsorbate by finite differences in our DFT code (114 atoms): 2,040 s on 16 vCPUs (Intel Xeon)."]}